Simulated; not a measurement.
{"formula": "MgMn2Pt9", "space_group": "P4/mmm", "property": "electric field gradients and quadrupole couplings", "method": {"name": "r²SCAN", "program": "dft", "known_error": "These runs use the DFT code's usual PAW data, as the ground state did."}, "notes": ["The gradients are for atoms at rest. Vzz is the tensor's principal value of largest size. A coupling is the size of eQVzz/h, for the isotope's tabulated quadrupole moment Q (Stone, IAEA, INDC(NDS)-0833, 2021). A site's number counts its element's sites in the structure's order.", "Spin–orbit coupling is left out, which can move the gradients at and beside Pt. In our tests it moved some heavy elements' by next to nothing, and Bi's in Bi₂Se₃ by over half.", "The gradients are those of the magnetic state, whose order, uneven filling of the orbitals or slight distortion can give a site a gradient or an asymmetry that the structure's symmetry forbids. Where it makes a site's atoms differ, the largest is given. An NQR line leaves out the hyperfine field of that order, which would split it.", "The remaining notes are on the crystal's structure and ground state.", "r²SCAN can give a metal moments that are too large, or that the real one lacks, and can choose the wrong order."], "caution": "Some of these results are doubtful; see the notes after them.", "values": {"sites": {"Mg": {"Vzz_1e21_V_per_m2": 0.04}, "Mn": {"Vzz_1e21_V_per_m2": -0.08, "asymmetry": 0.0, "isotope": "55Mn", "quadrupole_coupling_size_MHz": 0.659, "highest_NQR_line_MHz": 0.198}, "Pt1": {"Vzz_1e21_V_per_m2": -7.08, "asymmetry": 0.0, "Vzz_axis": "along c"}, "Pt2": {"Vzz_1e21_V_per_m2": -2.91, "asymmetry": 0.22, "Vzz_axis": "at right angles to c"}, "Pt3": {"Vzz_1e21_V_per_m2": -3.62, "asymmetry": 0.0, "Vzz_axis": "along c"}, "Pt4": {"Vzz_1e21_V_per_m2": -6.01, "asymmetry": 0.09, "Vzz_axis": "at right angles to c"}}}, "structure": {"cell": {"a": 3.916, "c": 11.744}, "sites": [["Mg", "1a", 0, 0, 0], ["Mn", "2g", 0, 0, 0.3339], ["Pt", "1c", 0.5, 0.5, 0], ["Pt", "2e", 0, 0.5, 0.5], ["Pt", "2h", 0.5, 0.5, 0.3337], ["Pt", "4i", 0, 0.5, 0.1684]], "relaxed_in": "r²SCAN", "starting_structure": "a calculated one from the Alexandria database"}, "ground_state": {"method": "r²SCAN", "program": "dft", "energy_above_hull_meV_per_atom": 0, "magnetic_order": "antiferromagnetic", "kind_of_order_is_decided_in_this_method": false}, "notes_on_the_results": {"notes": ["At Pt3, a coarser mesh of k-points changes the gradient by 7%.", "By Löwdin's projections in the DFT code, Pt1's d orbitals hold 9.09 electrons, and dxy + dx²−y² − (dxz + dyz)/2 − dz² is +0.15, with z along the axis of Vzz; Pt3's d orbitals hold 9.01 electrons, and dxy + dx²−y² − (dxz + dyz)/2 − dz² is +0.09, with z along the axis of Vzz; Pt4's d orbitals hold 9.05 electrons, and dxy + dx²−y² − (dxz + dyz)/2 − dz² is +0.11, with z along the axis of Vzz. These counts move charge from anions to cations, so they compare only between sites with like neighbours, and to about 0.03 electron. A positive imbalance makes Vzz more positive, but uneven p orbitals, which aren't counted, often outweigh it.", "The gradient at Pt1, Pt2, Pt3 and Pt4 is what is left of large parts that cancel.", "At Mg and Mn, a coarser mesh of k-points may change the gradient by up to a quarter, or by 0.04 × 10²¹ V/m² where it is small.", "We haven't compared a gradient at Pt1, Pt2, Pt3 and Pt4 with measurement, so the known error doesn't cover it.", "At Mg the asymmetry comes out as 0.00, and 25Mg's coupling and highest NQR line as 0.189 and 0.057 MHz. Only Vzz is given as a value, and it shows only that the gradient is near zero, since in a metal so small a one may be mostly the k-mesh's noise.", "The remaining notes are on the crystal's structure and ground state.", "The magnetic order is undecided, since the lowest states are too close to rank with confidence."]}, "run_times": {"this_property": ["r²SCAN single point with electric field gradients (24 atoms, 512 k-points, spin-polarised): 8.8 min on 16 vCPUs (Intel Xeon).", "r²SCAN single point with electric field gradients on a coarser k-mesh as a check (24 atoms, 324 k-points, spin-polarised): 3.1 min on 16 vCPUs (Intel Xeon).", "r²SCAN single point (24 atoms, 324 k-points, spin-polarised): 72 s on 16 vCPUs (AMD EPYC).", "Together these used 3.5 vCPU-hours."]}}